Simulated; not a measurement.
{"formula": "MgAg14Au", "space_group": "Amm2", "property": "relaxed structure and formation energy", "method": {"name": "r²SCAN", "program": "dft", "known_error": "On alloys and other crystals with few anions or none in our tests, it missed measured formation enthalpies by 0.05 eV per atom and volumes by 1.5% on average. Its competing phases and elements may have used any of our builds. Put on one zero, their energies agreed within 0.13 meV per atom in nine of ten, but about one magnetic run in fifty ended in another state."}, "notes": ["A learned potential took the relaxation's first steps, and DFT finished it. No distortion of lower symmetry was looked for, except any that an order of spins or orbitals brings, so the crystal may be unstable against one.", "The values with spin–orbit coupling rest on a further run, with no atom moved. All the others leave it out.", "The hull is built from a list of measured and predicted phases of these elements, in the same method. Most of those were relaxed by a learned potential and then loosely by DFT, which in a few left the potential's cell as it was.", "In our tests the cohesive energies of 22 transition metals missed by 0.4 eV per atom on average, and a compound carries its elements' errors in proportion.", "The states at the Fermi level are averaged over about 0.1 eV.", "A label such as Ag1 counts that element's sites, in the structure's order.", "The formation energy is relative to hcp Mg, fcc Ag and fcc Au.", "Our list of phases has no other structure of this formula, so none was compared."], "values": {"formation_energy_eV_per_atom": -0.05, "energy_above_hull_meV_per_atom": 26, "cohesive_energy_eV_per_atom": 2.88, "band_gap_eV": 0.0, "states_at_fermi_level_per_eV_per_atom": 0.26, "unenhanced_sommerfeld_coefficient_mJ_per_K2_per_mol_of_atoms": 0.61, "density_g_per_cm3": 10.37, "volume_Å3_per_atom": 17.33, "magnetic_order": "none", "formation_energy_with_spin_orbit_eV_per_atom": -0.051, "band_gap_with_spin_orbit_eV": 0.0, "states_at_fermi_level_with_spin_orbit_per_eV_per_atom": 0.26, "dimensions_of_bonding": 3, "is_polar": true, "nearest_neighbours_Å": {"Ag–Ag": 2.87, "Mg–Au": 2.89}, "neighbours": {"Mg": "2 Au at 2.89 Å and 10 Ag (2 at 2.90, 6 at 2.91 and 2 at 2.92 Å) [anticuboctahedron]", "Ag1, Ag2 and Ag6": "12 Ag at 2.88 to 2.91 Å [anticuboctahedron]", "Ag3": "11 Ag (2 at 2.89, 2 at 2.90 and 7 at 2.91 Å) and 1 Au at 2.92 Å [cuboctahedron]", "Ag4": "11 Ag at 2.89 to 2.92 Å and 1 Mg at 2.92 Å [cuboctahedron]", "Ag5": "8 Ag at 2.87 to 2.92 Å, 2 Mg at 2.90 and 2.91 Å and 2 Au at 2.90 and 2.91 Å [anticuboctahedron]", "Ag7": "10 Ag at 2.88 to 2.92 Å, 1 Mg at 2.91 Å and 1 Au at 2.91 Å [cuboctahedron]", "Au": "2 Mg at 2.89 Å and 10 Ag (2 at 2.90, 6 at 2.91 and 2 at 2.92 Å) [anticuboctahedron]"}, "lowest_mixture_of_other_formulas": [{"formula": "Ag", "share_of_atoms": 0.875}, {"formula": "MgAu", "space_group": "Pm-3m", "share_of_atoms": 0.125, "formation_energy_eV_per_atom": -0.61, "structure_is_from": "the Materials Project"}], "energy_above_that_mixture_meV_per_atom": 26}, "structure": {"cell": {"a": 9.53, "b": 5.773, "c": 10.08}, "sites": [["Mg", "2a", 0, 0, 0], ["Ag", "2b", 0.5, 0, 0.1675], ["Ag", "2b", 0.5, 0, 0.6673], ["Ag", "4c", 0.2496, 0, 0.3333], ["Ag", "4c", 0.2515, 0, 0.8338], ["Ag", "4d", 0, 0.249, 0.7505], ["Ag", "4e", 0.5, 0.2497, 0.4177], ["Ag", "8f", 0.2501, 0.2492, 0.0836], ["Au", "2a", 0, 0, 0.5009]], "relaxed_in": "r²SCAN", "before_relaxation": {"source": "a calculated one from the Alexandria database", "space_group": "Amm2", "cell": {"a": 9.524, "b": 5.85, "c": 10.289}, "sites": [["Mg", "2a", 0, 0, 0], ["Ag", "2b", 0.5, 0, 0.1719], ["Ag", "2b", 0.5, 0, 0.6716], ["Ag", "4c", 0.2494, 0, 0.3362], ["Ag", "4c", 0.2506, 0, 0.8367], ["Ag", "4d", 0, 0.2493, 0.7508], ["Ag", "4e", 0.5, 0.2499, 0.422], ["Ag", "8f", 0.2493, 0.2487, 0.0862], ["Au", "2a", 0, 0, 0.5012]]}}, "notes_on_the_results": {"notes": ["The relaxed crystal is itself among the listed phases, one from Alexandria.", "No lower state came from starting with parallel spins."]}, "run_times": {"relaxation_and_ground_state": ["The learned potential PET-MAD, first guess at the structure, which DFT may not use (16 atoms): 8 s on 4 vCPUs (AMD EPYC).", "r²SCAN single point, 2 runs (16 atoms): 28 s (120 k-points, light settings) and 41 s (32 k-points, spin-polarised) on 4 vCPUs (Intel Xeon).", "r²SCAN single point, 3 runs (16 atoms): from 27 s (120 k-points, spin-polarised, light settings) to 48 s (768 k-points) on 16 vCPUs (Intel Xeon), summing to 1.8 min.", "r²SCAN relaxation (16 atoms, 128 k-points, 4 steps): 42 s on 16 vCPUs (Intel Xeon).", "r²SCAN single point with band energies (16 atoms, 180 k-points, bands at 148 k-points): 56 s on 16 vCPUs (Intel Xeon).", "r²SCAN single point with density of states (16 atoms, 75 k-points, 600-point k-mesh for the density of states): 69 s on 16 vCPUs (Intel Xeon).", "r²SCAN+SOC single point with density of states (16 atoms, 75 k-points, 600-point k-mesh for the density of states): 2.5 min on 16 vCPUs (Intel Xeon).", "Together these used 2.0 vCPU-hours."]}}